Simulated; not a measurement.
{"formula": "YMg2Pd2", "space_group": "I4/mmm", "property": "electric field gradients and quadrupole couplings", "method": {"name": "r²SCAN", "program": "our DFT code", "known_error": "In our tests on 74 crystals, 83 quadrupole couplings of various elements lay typically 10% from the measured ones, and within 25% four times in five, though small ones can be far off."}, "notes": ["The gradients are for atoms at rest. Vzz is the tensor's principal value of largest size. A coupling is the size of eQVzz/h, for the isotope's tabulated quadrupole moment Q (Stone, IAEA, INDC(NDS)-0833, 2021).", "The gradient at Pd is what is left of large parts that cancel. In our repeats of gradients over 0.3 × 10²¹ V/m² that passed our other checks, our DFT code's and VASP's sizes differed by over a quarter at 3 of 36 sites of Pd and 12 of 55 of Pt."], "caution": "Some of these results are doubtful; see the notes after them.", "values": {"sites": {"Y": {"Vzz_1e21_V_per_m2": 5.52, "asymmetry": 0.0}, "Mg": {"Vzz_1e21_V_per_m2": -0.35, "asymmetry": 0.0, "Vzz_axis": "along c", "isotope": "25Mg", "quadrupole_coupling_size_MHz": 1.7, "highest_NQR_line_MHz": 0.509}, "Pd": {"Vzz_1e21_V_per_m2": -6.66, "asymmetry": 0.0, "isotope": "105Pd", "quadrupole_coupling_size_MHz": 106, "highest_NQR_line_MHz": 31.9}}}, "structure": {"cell": {"a": 4.033, "c": 12.354}, "sites": [["Y", "2a", 0, 0, 0], ["Mg", "4d", 0, 0.5, 0.25], ["Pd", "4e", 0, 0, 0.3929]], "relaxed_in": "r²SCAN", "starting_structure": "a calculated one from the Alexandria database"}, "ground_state": {"method": "r²SCAN", "program": "our DFT code", "energy_above_hull_meV_per_atom": 73, "magnetic_order": "none"}, "notes_on_the_results": {"notes": ["At Mg, a coarser mesh of k-points changes the gradient by 6%.", "At Y and Pd, a coarser mesh of k-points may change the gradient by up to a quarter, or by 0.04 × 10²¹ V/m² where it is small."]}, "run_times": {"this_property": ["Our DFT code, r²SCAN single point with electric field gradients, 2 runs (5 atoms): 14 s (1,944 k-points) and 16 s (4,000 k-points) on 4 vCPUs (AMD EPYC)."]}}